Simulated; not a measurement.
{"formula": "Cr5Fe3", "space_group": "Cmmm", "property": "magnetic ground state among collinear orders", "method": {"name": "r²SCAN", "program": "dft", "known_error": "On metals of V to Ni other than oxides and halides in our tests, it told rightly whether a magnet has a net moment or is an antiferromagnet in 82 of 96, made strong magnets' net moments 14% too large on average, and gave moments to 13 of 22 that have no magnetic order. Its competing phases and elements may have used any of our builds. Put on one zero, their energies agreed within 0.13 meV per atom in nine of ten, but about one magnetic run in fifty ended in another state."}, "notes": ["The moments are spins alone, and a site's is that within a sphere whose radius is about 0.4 of its atom's shortest bond.", "A label such as Cr1 counts that element's sites, in the structure's order.", "r²SCAN puts the magnetic metals Cr, Fe and Co too low in energy beside many of their compounds, so one that has been made can seem unstable, most of all where that element is among its competing phases.", "Plain r²SCAN's moments in the antiferromagnetic metals that we tested were about right where the measured ones are large, but 1 to 2 μB too high where those are about 2 μB or less. Plain r²SCAN also gives moments, small or large, to many metals that have no magnetic order."], "caution": "Some of these results are doubtful; see the notes after them.", "structure": {"cell": {"a": 2.945, "b": 4.195, "c": 16.329}, "sites": [["Cr", "2a", 0, 0, 0], ["Cr", "4k", 0, 0, 0.2562], ["Cr", "4l", 0, 0.5, 0.128], ["Fe", "2d", 0, 0, 0.5], ["Fe", "4l", 0, 0.5, 0.38]], "relaxed_in": "r²SCAN", "starting_structure": "a calculated one from the Alexandria database"}, "values": {"magnetic_order": "antiferromagnetic", "kind_of_order_is_decided_in_this_method": true, "net_moment_μB_per_formula_unit": 0.0, "site_moments_μB": {"Cr1": [2.48, -2.48], "Cr2": [2.43, -2.43], "Cr3": [2.47, -2.47], "Fe1": [2.81, -2.81], "Fe2": [2.65, -2.65]}, "list_of_orders": [{"order": "the ground state's order (spins opposed in none of the Fe1–Fe2 pairs at 2.45 Å, all of the Cr2–Fe2 pairs at 2.50 Å, all of the Cr1–Cr3 pairs at 2.56 Å and all of the Cr1–Cr1 pairs at 2.56 Å)", "energy_meV_per_magnetic_atom": -125}, {"order": "spins opposed in none of the Fe1–Fe2 pairs at 2.45 Å, none of the Cr2–Fe2 pairs at 2.50 Å, all of the Cr1–Cr3 pairs at 2.56 Å and all of the Cr1–Cr1 pairs at 2.56 Å", "energy_meV_per_magnetic_atom": -70}, {"order": "parallel spins on Fe1 and Fe2 with Cr1 and Cr2 opposed (0.3 to 0.6 μB on Cr)", "energy_meV_per_magnetic_atom": 0}, {"order": "spins opposed in all of the Fe1–Fe2 pairs at 2.45 Å and all of the Cr2–Fe2 pairs at 2.50 Å (0.2 μB on only 2/5 of the Cr)", "energy_meV_per_magnetic_atom": 105}]}, "ground_state": {"method": "r²SCAN", "program": "dft", "energy_above_hull_meV_per_atom": 170}, "notes_on_the_results": {"notes": ["By their coarse meshes of k-points, the list's energies can be several meV off.", "Spins are parallel out to 2.45 Å, and opposed in all of the Cr2–Fe2 pairs at 2.50 Å and in all of the Cr1–Cr3 pairs at 2.56 Å.", "This is the lowest state found from 63 collinear starts. The list's distances and energies, per Cr or Fe atom, are from rougher runs with fewer k-points, on one structure close to the final one. With the two compared states relaxed and with the full k-points, this state lies 22 meV per Cr or Fe atom below the state whose large Fe spins are parallel. The list leaves out further states, from +108 up."]}}